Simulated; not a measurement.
{"formula": "MnPd4Pt", "space_group": "P2/m", "property": "plasma frequency and Fermi velocity", "method": {"name": "r²SCAN", "program": "The DFT code and BoltzTraP2 26.3.1", "known_error": "In our tests on 28 metals, its plasma frequencies missed the measured ones by 13% in the median and were mostly too high, most of all in the magnets Fe and FeSn, at 1.7 and 2.6 times the measured."}, "notes": ["BoltzTraP2 interpolated the bands from 13578 irreducible k-points. The sums over the Fermi surface are at 300 K, without spin–orbit coupling. The plasma frequency is Drude's, unscreened. All electrons are taken to have one mean free path λ, which isn't calculated. Correlations that make electrons heavier are left out.", "These are the figures of the magnetic order that is given, and can change much with that order.", "The remaining notes are on the crystal's structure and ground state.", "r²SCAN can give a metal moments that are too large, or that the real one lacks, and can choose the wrong order."], "structure": {"cell": {"a": 4.766, "b": 2.792, "c": 6.724, "beta": 90.09}, "sites": [["Mn", "1a", 0, 0, 0], ["Pd", "2m", 0.3321, 0, 0.671], ["Pd", "2n", 0.1651, 0.5, 0.3304], ["Pt", "1e", 0.5, 0.5, 0]], "relaxed_in": "r²SCAN", "starting_structure": "a calculated one from the Alexandria database"}, "values": {"plasma_frequency_eV": 4.16, "rms_fermi_velocity_1e5_m_per_s": 2.85, "resistivity_times_mean_free_path_1e-16_ohm_m2": 10.0, "lowest_plasma_frequency_eV": 3.52, "highest_plasma_frequency_eV": 4.45, "resistivity_times_mean_free_path_along_best_axis_1e-16_ohm_m2": 8.51, "resistivity_times_mean_free_path_along_worst_axis_1e-16_ohm_m2": 12.9}, "ground_state": {"method": "r²SCAN", "program": "dft", "energy_above_hull_meV_per_atom": 28, "magnetic_order": "antiferromagnetic"}, "notes_on_the_results": {"notes": ["The plasma frequency is 4.45 eV at 5° from [10−1], 4.44 along b and 3.52 at 14° from [101], with a root mean square of 4.16. On their own k-mesh, these sums have 1.22 states per eV and atom at the Fermi level.", "The resistivity times λ is 8.51 × 10⁻¹⁶ Ω m² along [10−1], 9.48 along b and 12.9 at 19° from [101], with a harmonic mean of 10.0.", "The remaining notes are on the crystal's structure and ground state.", "The crystal lies 28 meV per atom above another structure of this formula, one built by analogy with a form of MgPd₄Pt, in space group Cmmm."]}, "run_times": {"this_property": ["r²SCAN single point with band energies, 74 runs (12 atoms, 480 k-points, spin-polarised): from 22 s (bands at 124 k-points) to 2.6 min (bands at 320 k-points) on 16 vCPUs, summing to 68 min.", "BoltzTraP2, band interpolation and Boltzmann transport, 4 runs (12 atoms, 26 bands): from 8 s (124 irreducible k-points) to 48 s (2,349 irreducible k-points) on 4 vCPUs (AMD EPYC), summing to 83 s.", "BoltzTraP2, band interpolation and Boltzmann transport, 2 runs (12 atoms, 26 bands): 2.2 min (6,663 irreducible k-points) and 8.8 min (13,578 irreducible k-points) on 32 vCPUs (AMD EPYC).", "Together these used 24 vCPU-hours."]}}